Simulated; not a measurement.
{"formula": "CsK2AgCl4", "space_group": "Cmcm", "property": "relaxed structure and formation energy", "method": {"name": "r²SCAN+rVV10", "program": "dft"}, "notes": ["A learned potential took the relaxation's first steps, and DFT finished it. No distortion of lower symmetry was looked for, except any that an order of spins or orbitals brings, so the crystal may be unstable against one.", "The hull is built from a list of measured and predicted phases of these elements, in the same method. Most of those were relaxed by a learned potential and then loosely by DFT, which in a few left the potential's cell as it was.", "In our tests the cohesive energies of 22 transition metals missed by 0.4 eV per atom on average, and a compound carries its elements' errors in proportion.", "A label such as Cl1 counts that element's sites, in the structure's order.", "The formation energy is relative to bcc Cs, bcc K, fcc Ag and Cl₂ molecules.", "Our list of phases has no other structure of this formula, so none was compared.", "r²SCAN+rVV10 puts Cu's and Ag's filled d levels too high, so such a compound's gap is typically 1 to 2 eV too narrow, and can close."], "structure": {"cell": {"a": 4.437, "b": 15.002, "c": 15.053}, "sites": [["Cs", "4c", 0, 0.1145, 0.25], ["K", "8f", 0, 0.3703, 0.0515], ["Ag", "4c", 0, 0.8473, 0.25], ["Cl", "4a", 0, 0, 0], ["Cl", "4c", 0, 0.4364, 0.25], ["Cl", "8f", 0, 0.2617, 0.6189]], "relaxed_in": "r²SCAN+rVV10", "before_relaxation": {"source": "a calculated one from the Alexandria database", "space_group": "Cmcm", "cell": {"a": 4.508, "b": 15.356, "c": 15.611}, "sites": [["Cs", "4c", 0, 0.1141, 0.25], ["K", "8f", 0, 0.3706, 0.0504], ["Ag", "4c", 0, 0.8439, 0.25], ["Cl", "4a", 0, 0, 0], ["Cl", "4c", 0, 0.4334, 0.25], ["Cl", "8f", 0, 0.262, 0.6203]]}}, "values": {"formation_energy_eV_per_atom": -1.882, "energy_above_hull_meV_per_atom": 21, "cohesive_energy_eV_per_atom": 3.26, "band_gap_eV": 3.8, "gap_is_direct": true, "least_direct_gap_eV": 3.8, "density_g_per_cm3": 3.05, "volume_Å3_per_atom": 31.31, "magnetic_order": "none", "dimensions_of_bonding": 3, "is_polar": false, "nearest_neighbours_Å": {"Ag–Cl": 2.56, "K–Cl": 3.04, "Cs–Cl": 3.47}, "neighbours": {"Cs": "8 Cl (2 at 3.47, 4 at 3.50 and 2 at 4.14 Å) and 3 Ag (1 at 4.01 and 2 at 4.14 Å) [1 more Cl at 4.83 Å]", "K": "6 Cl at 3.04 to 3.15 Å [KCl₆ octahedron, angles 84 to 97°]", "Ag": "4 Cl (2 at 2.56 and 2 at 2.59 Å) [AgCl₄ tetrahedron, angles 101 to 118°]", "Cl1": "4 K at 3.05 Å and 2 Cs at 4.14 Å", "Cl2": "2 Ag at 2.59 Å (118° apart), 2 K at 3.15 Å and 2 Cs at 3.47 Å", "Cl3": "1 Ag at 2.56 Å, 3 K (1 at 3.04 and 2 at 3.14 Å) and 2 Cs at 3.50 Å"}, "shortest_distances_of_other_pairs_Å": {"K–Ag": 3.74}, "lowest_mixture_of_other_formulas": [{"formula": "KCl", "space_group": "Fm-3m", "share_of_atoms": 0.5, "formation_energy_eV_per_atom": -2.288, "structure_is_from": "the Materials Project"}, {"formula": "CsAgCl2", "space_group": "Cmcm", "share_of_atoms": 0.5, "formation_energy_eV_per_atom": -1.518, "structure_is_from": "the Materials Project"}], "energy_above_that_mixture_meV_per_atom": 21}, "notes_on_the_results": {"notes": ["Through its 4 Cl, Ag shares corners with 2 Ag (Ag–Cl–Ag 118°). That count leaves out Cs and K.", "No moments survive from a start with parallel spins.", "The band gap is direct, at Γ."], "on_the_method": {"known_error": "On compounds with a large volume per atom in our tests, it missed measured formation enthalpies by 0.06 eV per atom and volumes by 1.7% on average. Its competing phases and elements may have used any of our builds. Put on one zero, their energies agreed within 0.13 meV per atom in nine of ten, but about one magnetic run in fifty ended in another state."}}, "run_times": {"relaxation_and_ground_state": ["The learned potential PET-MAD, first guess at the structure, which DFT may not use (16 atoms): 12 s on 4 vCPUs (AMD EPYC).", "r²SCAN+rVV10 single point (16 atoms, 24 k-points, spin-polarised): 44 s on 4 vCPUs (Intel Xeon).", "r²SCAN+rVV10 single point (16 atoms, 80 k-points): 7 s on 16 vCPUs (AMD EPYC).", "r²SCAN+rVV10 relaxation (16 atoms, 24 k-points, 5 steps): 32 s on 16 vCPUs (AMD EPYC).", "r²SCAN+rVV10 single point with band energies (16 atoms, 24 k-points, bands at 28 k-points): 5 s on 16 vCPUs (AMD EPYC).", "r²SCAN+rVV10 single point with band energies (16 atoms, 24 k-points, bands at 4 k-points): 19 s on 4 vCPUs (Intel Xeon).", "Together these used 17 vCPU-minutes."]}}